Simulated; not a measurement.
{"formula": "ThBi", "space_group": "Pm-3m", "property": "relaxed structure and formation energy", "method": {"name": "r²SCAN+rVV10", "program": "our DFT code", "known_error": "On compounds with a large volume per atom in our tests, it missed measured formation enthalpies by 0.06 eV per atom and volumes by 1.7% on average. Its competing phases and elements may have used one too. Put on one zero, their energies agreed within 0.13 meV per atom in nine of ten, but about one magnetic run in fifty ended in another state."}, "notes": ["A learned potential took the relaxation's first steps, and DFT finished it. No distortion of lower symmetry was looked for, except any that an order of spins or orbitals brings, so the crystal may be unstable against one.", "The values with spin–orbit coupling rest on a further run, with no atom moved and the spins started along c. All the others leave it out. In our tests on ThN and ThTe, the coupling raised the formation energy by 0.01 eV per atom in our DFT code, but by 0.06 and 0.03 in VASP.", "The hull is built from a list of measured and predicted phases of these elements, in the same method. Most of those were relaxed by a learned potential and then loosely by DFT, which in a few left the potential's cell as it was.", "In our tests the cohesive energies of Th to Cm missed by up to 1 eV per atom.", "Without spin–orbit coupling, which lowers free atoms of Tl, Pb, Bi and Po, the cohesive energy is too high.", "The states at the Fermi level are averaged over about 0.1 eV.", "The formation energy is relative to fcc Th and rhombohedral Bi.", "A real form can lie above another if it is made at high pressure or temperature. DFT can also misrank two forms, as r²SCAN puts rutile above anatase, and hcp Co above bcc.", "Thorium has no stable isotope, so this crystal is radioactive.", "r²SCAN+rVV10 can give a metal moments that are too large, or that the real one lacks, and can choose the wrong order."], "caution": "Some of these results are doubtful; see the notes after them.", "values": {"formation_energy_eV_per_atom": -0.679, "energy_above_hull_meV_per_atom": 77, "cohesive_energy_eV_per_atom": 5.13, "band_gap_eV": 0.0, "states_at_fermi_level_per_eV_per_atom": 0.55, "unenhanced_sommerfeld_coefficient_mJ_per_K2_per_mol_of_atoms": 1.3, "density_g_per_cm3": 12.04, "volume_Å3_per_atom": 30.41, "magnetic_order": "ferromagnetic", "kind_of_order_is_decided_in_this_method": false, "net_moment_μB_per_formula_unit": 0.73, "formation_energy_with_spin_orbit_eV_per_atom": -0.665, "band_gap_with_spin_orbit_eV": 0.0, "states_at_fermi_level_with_spin_orbit_per_eV_per_atom": 0.6, "dimensions_of_bonding": 3, "is_polar": false, "nearest_neighbours_Å": {"Th–Bi": 3.41}, "neighbours": {"Th": "8 Bi at 3.41 Å and 6 Th at 3.93 Å", "Bi": "8 Th at 3.41 Å [cube]"}, "shortest_distances_of_other_pairs_Å": {"Bi–Bi": 3.93}, "lowest_mixture_of_other_formulas": [{"formula": "Th5Bi4", "space_group": "P6_3/mcm", "share_of_atoms": 0.562, "formation_energy_eV_per_atom": -0.709, "structure_is_by_analogy": true}, {"formula": "Th3Bi4", "space_group": "I-43d", "share_of_atoms": 0.438, "formation_energy_eV_per_atom": -0.816, "structure_is_from": "the Materials Project"}], "energy_above_that_mixture_meV_per_atom": 77}, "structure": {"cell": {"a": 3.933}, "sites": [["Th", "1a", 0, 0, 0], ["Bi", "1b", 0.5, 0.5, 0.5]], "relaxed_in": "r²SCAN+rVV10", "before_relaxation": {"source": "a calculated one from the Materials Project", "space_group": "Pm-3m", "cell": {"a": 3.944}, "sites": [["Th", "1a", 0, 0, 0], ["Bi", "1b", 0.5, 0.5, 0.5]]}}, "notes_on_the_results": {"notes": ["Another structure of this formula, one built by analogy with a form of CeBi, in space group Fm-3m, lies 60 meV per atom below the crystal. That structure has a formation energy of −0.740 eV per atom and 33.8 Å³ per atom, and is listed with 2 atoms in its primitive cell. On its own mesh of k-points, that structure's gap is zero in r²SCAN+rVV10.", "The relaxed crystal is itself among the listed phases, one from the Materials Project, and the Materials Project or the COD lists a sample in its space group.", "The magnetic order is undecided, since the lowest states are too close to rank with confidence."]}, "run_times": {"relaxation_and_ground_state": ["Our DFT code, r²SCAN+rVV10 single point, 8 runs: from 5 s (2 atoms, 1,372 k-points, light settings) to 22 s (4 atoms, 864 k-points, spin-polarised, light settings) on 4 vCPUs (AMD EPYC), summing to 83 s.", "Our DFT code, r²SCAN+rVV10 single point, 2 runs (8 atoms, spin-polarised): 12 s (432 k-points, light settings) and 19 s (864 k-points) on 16 vCPUs (AMD EPYC).", "Our DFT code, r²SCAN+rVV10 relaxation, 3 runs (2 atoms): from 9 s (1,458 k-points, 4 steps) to 18 s (1,458 k-points, spin-polarised, 4 steps) on 4 vCPUs (AMD EPYC), summing to 36 s.", "Our DFT code, r²SCAN+rVV10 relaxation, 2 runs (spin-polarised, 4 steps): 12 s (2 atoms, 3,456 k-points) and 15 s (8 atoms, 196 k-points) on 16 vCPUs (AMD EPYC).", "Our DFT code, r²SCAN+rVV10 single point with band energies (2 atoms, 3,456 k-points, bands at 140 k-points, spin-polarised): 24 s on 4 vCPUs (AMD EPYC).", "Our DFT code, r²SCAN+rVV10 single point with density of states (2 atoms, 2,916 k-points, spin-polarised): 10 s on 4 vCPUs (AMD EPYC).", "Our DFT code, r²SCAN+rVV10+SOC single point with density of states (2 atoms, 2,916 k-points): 74 s on 16 vCPUs (AMD EPYC).", "Together these used 45 vCPU-minutes."]}}